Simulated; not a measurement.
{"series": "Guests making the same hops into vacancies of amorphous ZrB₂: hop 1, between sites of Zr", "what_changes": "the guest", "about": "These values are gathered from the members' own records, and the series may have further members that aren't given here. A pair of members is compared in the methods that have both. The methods disagree on it if two put it in opposite orders, each by more than any stated margin, and it's otherwise too close to tell if one is within that margin. Signs are counted likewise. A percentage is null where the mean size is within the margin. Agreement between methods doesn't show that they're right.", "quantities": [{"quantity": "the energy of putting the guest on that site, against both elements, in eV", "methods_and_checks": ["Plane-wave PAW DFT, on paths that a learned potential proposed, in cells of 100 to 120 atoms that learned potentials quenched. The other methods are single points on them, and PBEsol's and RPBE's are scaled to their own volumes. This sort of host hasn't been checked. In metallic glasses, changes between guests in the main method's mean activation over the host's own atom missed those in measured activation energies of diffusion by 105% of their size. Sites differ, and one guest's barriers in one host scatter by a median 60% of their mean."], "members": [{"member": "Li", "r²SCAN": 1.76, "PBEsol": 1.97, "RPBE": 1.68}, {"member": "Be", "r²SCAN": 2.74, "PBEsol": 2.83, "RPBE": 2.54}, {"member": "B", "note": "With no vacancy beside it, the guest slid 1.2 Å off the site.", "r²SCAN": 3.69, "PBEsol": 3.86, "RPBE": 3.5}, {"member": "Na", "r²SCAN": 2.41, "PBEsol": 2.75, "RPBE": 2.52}, {"member": "Mg", "r²SCAN": 1.85, "PBEsol": 1.94, "RPBE": 1.77}, {"member": "Si", "r²SCAN": 2.74, "PBEsol": 2.54, "RPBE": 2.46}, {"member": "P", "r²SCAN": 2.34, "PBEsol": 2.27, "RPBE": 2.25}, {"member": "K", "r²SCAN": 3.82, "PBEsol": 4.02, "RPBE": 4.11}, {"member": "Ti", "r²SCAN": 0.51, "PBEsol": 0.55, "RPBE": 0.46}, {"member": "V", "r²SCAN": 1.52, "PBEsol": 1.57, "RPBE": 1.37}, {"member": "Cr"}, {"member": "Mn"}, {"member": "Fe"}, {"member": "Co"}, {"member": "Ni"}, {"member": "Cu", "r²SCAN": 2.76, "PBEsol": 2.84, "RPBE": 2.55}, {"member": "Zn", "r²SCAN": 2.72, "PBEsol": 2.76, "RPBE": 2.51}, {"member": "Ga", "r²SCAN": 2.43, "PBEsol": 2.37, "RPBE": 2.22}, {"member": "Ge", "r²SCAN": 2.72, "PBEsol": 2.52, "RPBE": 2.46}, {"member": "Y", "r²SCAN": 0.07, "PBEsol": 0.1, "RPBE": 0.14}, {"member": "Nb", "r²SCAN": 0.97, "PBEsol": 1.0, "RPBE": 0.88}, {"member": "Mo", "r²SCAN": 1.96, "PBEsol": 1.9, "RPBE": 1.75}, {"member": "Ru", "r²SCAN": 2.07, "PBEsol": 2.13, "RPBE": 1.9}, {"member": "Rh", "r²SCAN": 1.76, "PBEsol": 1.83, "RPBE": 1.58}, {"member": "Pd", "r²SCAN": 2.06, "PBEsol": 2.07, "RPBE": 1.86}, {"member": "Ag", "r²SCAN": 3.13, "PBEsol": 3.11, "RPBE": 2.93}, {"member": "In", "r²SCAN": 2.86, "PBEsol": 2.86, "RPBE": 2.84}, {"member": "Sn", "r²SCAN": 2.83, "PBEsol": 2.73, "RPBE": 2.69}, {"member": "Sb", "r²SCAN": 3.06, "PBEsol": 2.86, "RPBE": 2.89}, {"member": "La", "r²SCAN": 1.06, "PBEsol": 1.05, "RPBE": 1.03}, {"member": "Hf", "r²SCAN": 0.24, "PBEsol": 0.22, "RPBE": 0.22}, {"member": "Ta", "r²SCAN": 1.18, "PBEsol": 1.16, "RPBE": 1.06}, {"member": "Re", "r²SCAN": 2.53, "PBEsol": 2.5, "RPBE": 2.34}, {"member": "Ir", "r²SCAN": 2.04, "PBEsol": 2.09, "RPBE": 1.86}, {"member": "Pt", "r²SCAN": 1.96, "PBEsol": 1.99, "RPBE": 1.79}, {"member": "Au", "r²SCAN": 2.99, "PBEsol": 2.91, "RPBE": 2.77}, {"member": "Bi", "r²SCAN": 3.76, "PBEsol": 3.53, "RPBE": 3.6}]}, {"quantity": "the guest's binding to the vacancy, positive where they attract, in eV", "methods_and_checks": ["Plane-wave PAW DFT, on paths that a learned potential proposed, in cells of 100 to 120 atoms that learned potentials quenched. The other methods are single points on them, and PBEsol's and RPBE's are scaled to their own volumes. This sort of host hasn't been checked. In metallic glasses, changes between guests in the main method's mean activation over the host's own atom missed those in measured activation energies of diffusion by 105% of their size. Sites differ, and one guest's barriers in one host scatter by a median 60% of their mean."], "members": [{"member": "Li", "r²SCAN": 0.32, "PBEsol": 0.29, "RPBE": 0.3}, {"member": "Be", "note": "Its record lists a doubt.", "r²SCAN": 0.16, "PBEsol": 0.14, "RPBE": 0.13}, {"member": "B", "note": "Its record lists a doubt.", "r²SCAN": 0.62, "PBEsol": 0.59, "RPBE": 0.57}, {"member": "Na", "r²SCAN": 0.35, "PBEsol": 0.32, "RPBE": 0.36}, {"member": "Mg", "r²SCAN": 0.29, "PBEsol": 0.28, "RPBE": 0.28}, {"member": "Si", "r²SCAN": 0.08, "PBEsol": 0.12, "RPBE": 0.08}, {"member": "P", "r²SCAN": 0.28, "PBEsol": 0.29, "RPBE": 0.31}, {"member": "K", "r²SCAN": 0.59, "PBEsol": 0.5, "RPBE": 0.58}, {"member": "Ti", "r²SCAN": -0.07, "PBEsol": -0.06, "RPBE": -0.07}, {"member": "V", "r²SCAN": 0.1, "PBEsol": 0.01, "RPBE": 0.01}, {"member": "Cr"}, {"member": "Mn"}, {"member": "Fe"}, {"member": "Co"}, {"member": "Ni"}, {"member": "Cu", "note": "Its record lists a doubt.", "r²SCAN": 0.33, "PBEsol": 0.32, "RPBE": 0.31}, {"member": "Zn", "note": "The guest's places with and without the vacancy are 1.3 Å apart, so the difference between two sites might count as binding."}, {"member": "Ga", "r²SCAN": -0.04, "PBEsol": -0.06, "RPBE": -0.03}, {"member": "Ge", "r²SCAN": 0.0, "PBEsol": 0.01, "RPBE": 0.03}, {"member": "Y", "r²SCAN": 0.19, "RPBE": 0.18}, {"member": "Nb", "r²SCAN": 0.12, "PBEsol": 0.11, "RPBE": 0.1}, {"member": "Mo", "r²SCAN": 0.28, "PBEsol": 0.27, "RPBE": 0.24}, {"member": "Ru", "r²SCAN": 0.46, "PBEsol": 0.51, "RPBE": 0.46}, {"member": "Rh", "r²SCAN": 0.55, "PBEsol": 0.6, "RPBE": 0.54}, {"member": "Pd", "r²SCAN": 0.64, "PBEsol": 0.66, "RPBE": 0.62}, {"member": "Ag", "r²SCAN": 0.59, "PBEsol": 0.58, "RPBE": 0.56}, {"member": "In", "note": "Its record lists a doubt.", "r²SCAN": 0.18, "PBEsol": 0.2, "RPBE": 0.19}, {"member": "Sn", "PBEsol": 0.14, "RPBE": 0.16}, {"member": "Sb", "r²SCAN": 0.27, "PBEsol": 0.21, "RPBE": 0.28}, {"member": "La", "r²SCAN": 0.44, "PBEsol": 0.36, "RPBE": 0.4}, {"member": "Hf", "r²SCAN": -0.03, "PBEsol": -0.03, "RPBE": -0.02}, {"member": "Ta", "r²SCAN": 0.1, "PBEsol": 0.09, "RPBE": 0.08}, {"member": "Re", "r²SCAN": 0.45, "PBEsol": 0.47, "RPBE": 0.42}, {"member": "Ir", "note": "Its record lists a doubt.", "r²SCAN": 0.68, "PBEsol": 0.72, "RPBE": 0.65}, {"member": "Pt", "r²SCAN": 0.83, "PBEsol": 0.84, "RPBE": 0.8}, {"member": "Au", "note": "Its record lists a doubt.", "r²SCAN": 0.81, "PBEsol": 0.78, "RPBE": 0.77}, {"member": "Bi", "r²SCAN": 0.4, "PBEsol": 0.36, "RPBE": 0.41}]}, {"quantity": "the hop's barrier, in eV", "methods_and_checks": ["Plane-wave PAW DFT, on paths that a learned potential proposed, in cells of 100 to 120 atoms that learned potentials quenched. The other methods are single points on them, and PBEsol's and RPBE's are scaled to their own volumes. This sort of host hasn't been checked. In metallic glasses, changes between guests in the main method's mean activation over the host's own atom missed those in measured activation energies of diffusion by 105% of their size. Sites differ, and one guest's barriers in one host scatter by a median 60% of their mean."], "members": [{"member": "Li", "r²SCAN": 0.28, "PBEsol": 0.32, "RPBE": 0.27}, {"member": "Be", "note": "Its record lists a doubt.", "r²SCAN": 0.25, "PBEsol": 0.22, "RPBE": 0.23}, {"member": "B", "note": "Its record lists a doubt.", "r²SCAN": 0.13, "PBEsol": 0.18, "RPBE": 0.16}, {"member": "Na", "r²SCAN": 0.4, "PBEsol": 0.42, "RPBE": 0.4}, {"member": "Mg", "r²SCAN": 0.44, "PBEsol": 0.5, "RPBE": 0.46}, {"member": "Si", "r²SCAN": 0.2, "PBEsol": 0.32, "RPBE": 0.29}, {"member": "P", "r²SCAN": 0.48, "PBEsol": 0.6, "RPBE": 0.52}, {"member": "K", "note": "From both sites the guest relaxed to within 1 Å of one place, so it makes no hop between them."}, {"member": "Ti", "r²SCAN": 0.9, "PBEsol": 1.02, "RPBE": 0.91}, {"member": "V", "r²SCAN": 1.07, "PBEsol": 1.36, "RPBE": 1.16}, {"member": "Cr"}, {"member": "Mn"}, {"member": "Fe"}, {"member": "Co"}, {"member": "Ni"}, {"member": "Cu", "note": "Its record lists a doubt.", "r²SCAN": 0.19, "PBEsol": 0.27, "RPBE": 0.18}, {"member": "Zn", "note": "Its record lists a doubt.", "r²SCAN": 0.22, "PBEsol": 0.27, "RPBE": 0.24}, {"member": "Ga", "r²SCAN": 0.16, "PBEsol": 0.27, "RPBE": 0.25}, {"member": "Ge", "r²SCAN": 0.37, "PBEsol": 0.46, "RPBE": 0.46}, {"member": "Y", "r²SCAN": 0.85, "PBEsol": 0.91, "RPBE": 0.87}, {"member": "Zr", "r²SCAN": 1.09, "PBEsol": 1.2, "RPBE": 1.11}, {"member": "Nb", "r²SCAN": 1.52, "PBEsol": 1.59, "RPBE": 1.51}, {"member": "Mo", "r²SCAN": 1.7, "PBEsol": 1.87, "RPBE": 1.7}, {"member": "Ru", "r²SCAN": 1.48, "PBEsol": 1.7, "RPBE": 1.46}, {"member": "Rh", "r²SCAN": 1.17, "PBEsol": 1.4, "RPBE": 1.16}, {"member": "Pd", "r²SCAN": 0.76, "PBEsol": 0.93, "RPBE": 0.77}, {"member": "Ag", "r²SCAN": 0.48, "PBEsol": 0.59, "RPBE": 0.51}, {"member": "In", "note": "Its record lists a doubt.", "r²SCAN": 0.62, "PBEsol": 0.72, "RPBE": 0.66}, {"member": "Sn", "r²SCAN": 1.02, "PBEsol": 1.06, "RPBE": 1.01}, {"member": "Sb", "r²SCAN": 1.43, "PBEsol": 1.38, "RPBE": 1.35}, {"member": "La", "r²SCAN": 0.54, "PBEsol": 0.57, "RPBE": 0.6}, {"member": "Hf", "r²SCAN": 1.19, "PBEsol": 1.27, "RPBE": 1.19}, {"member": "Ta", "r²SCAN": 1.73, "PBEsol": 1.77, "RPBE": 1.7}, {"member": "Re", "r²SCAN": 1.93, "PBEsol": 2.13, "RPBE": 1.92}, {"member": "Ir", "note": "Its record lists a doubt.", "r²SCAN": 0.63, "PBEsol": 0.95, "RPBE": 0.69}, {"member": "Pt", "r²SCAN": 1.1, "PBEsol": 1.27, "RPBE": 1.07}, {"member": "Au", "note": "Its record lists a doubt.", "r²SCAN": 0.55, "PBEsol": 0.69, "RPBE": 0.57}, {"member": "Bi", "r²SCAN": 1.44, "PBEsol": 1.4, "RPBE": 1.36}]}, {"quantity": "the energy of forming the vacancy beside the guest and making the hop, over that for the host's own atom, in eV", "methods_and_checks": ["Plane-wave PAW DFT, on paths that a learned potential proposed, in cells of 100 to 120 atoms that learned potentials quenched. The other methods are single points on them, and PBEsol's and RPBE's are scaled to their own volumes. This sort of host hasn't been checked. In metallic glasses, changes between guests in the main method's mean activation over the host's own atom missed those in measured activation energies of diffusion by 105% of their size. Sites differ, and one guest's barriers in one host scatter by a median 60% of their mean."], "members": [{"member": "Li", "r²SCAN": -1.13, "PBEsol": -1.17, "RPBE": -1.14}, {"member": "Be", "note": "Its record lists a doubt.", "r²SCAN": -1.0, "PBEsol": -1.12, "RPBE": -1.02}, {"member": "B", "note": "Its record lists a doubt.", "r²SCAN": -1.58, "PBEsol": -1.61, "RPBE": -1.52}, {"member": "Na", "r²SCAN": -1.05, "PBEsol": -1.1, "RPBE": -1.07}, {"member": "Mg", "r²SCAN": -0.95, "PBEsol": -0.98, "RPBE": -0.93}, {"member": "Si", "r²SCAN": -0.98, "PBEsol": -1.0, "RPBE": -0.9}, {"member": "P", "r²SCAN": -0.89, "PBEsol": -0.89, "RPBE": -0.9}, {"member": "K", "note": "From both sites the guest relaxed to within 1 Å of one place, so it makes no hop between them."}, {"member": "Ti", "r²SCAN": -0.12, "PBEsol": -0.13, "RPBE": -0.14}, {"member": "V", "r²SCAN": -0.12, "PBEsol": 0.14, "RPBE": 0.03}, {"member": "Cr"}, {"member": "Mn"}, {"member": "Fe"}, {"member": "Co"}, {"member": "Ni"}, {"member": "Cu", "note": "Its record lists a doubt.", "r²SCAN": -1.23, "PBEsol": -1.25, "RPBE": -1.24}, {"member": "Zn", "note": "The guest's places with and without the vacancy are 1.3 Å apart, so the difference between two sites might count as binding."}, {"member": "Ga", "r²SCAN": -0.89, "PBEsol": -0.88, "RPBE": -0.84}, {"member": "Ge", "r²SCAN": -0.72, "PBEsol": -0.75, "RPBE": -0.68}, {"member": "Y", "r²SCAN": -0.43, "PBEsol": -0.44, "RPBE": -0.42}, {"member": "Nb", "r²SCAN": 0.32, "PBEsol": 0.28, "RPBE": 0.3}, {"member": "Mo", "r²SCAN": 0.34, "PBEsol": 0.4, "RPBE": 0.34}, {"member": "Ru", "r²SCAN": -0.07, "PBEsol": -0.01, "RPBE": -0.11}, {"member": "Rh", "r²SCAN": -0.48, "PBEsol": -0.41, "RPBE": -0.49}, {"member": "Pd", "r²SCAN": -0.96, "PBEsol": -0.94, "RPBE": -0.96}, {"member": "Ag", "r²SCAN": -1.2, "PBEsol": -1.2, "RPBE": -1.16}, {"member": "In", "note": "Its record lists a doubt.", "r²SCAN": -0.65, "PBEsol": -0.68, "RPBE": -0.64}, {"member": "Sn", "r²SCAN": -0.22, "PBEsol": -0.29, "RPBE": -0.26}, {"member": "Sb", "r²SCAN": 0.07, "PBEsol": -0.03, "RPBE": -0.04}, {"member": "La", "r²SCAN": -1.0, "PBEsol": -1.0, "RPBE": -0.91}, {"member": "Hf", "r²SCAN": 0.13, "PBEsol": 0.1, "RPBE": 0.1}, {"member": "Ta", "r²SCAN": 0.55, "PBEsol": 0.48, "RPBE": 0.51}, {"member": "Re", "r²SCAN": 0.4, "PBEsol": 0.45, "RPBE": 0.39}, {"member": "Ir", "note": "Its record lists a doubt.", "r²SCAN": -1.14, "PBEsol": -0.98, "RPBE": -1.07}, {"member": "Pt", "r²SCAN": -0.82, "PBEsol": -0.77, "RPBE": -0.84}, {"member": "Au", "note": "Its record lists a doubt.", "r²SCAN": -1.36, "PBEsol": -1.29, "RPBE": -1.32}, {"member": "Bi", "r²SCAN": -0.04, "PBEsol": -0.16, "RPBE": -0.16}]}]}